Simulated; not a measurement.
{"formula": "FeRh6Ga", "space_group": "C2/m", "property": "altermagnetism and spin splitting", "method": {"name": "r²SCAN", "program": "dft", "known_error": "Its classing of a given order agreed with a second analysis for all 137 antiferromagnets in our tests, so it is as sure as the calculated order and structure."}, "notes": ["The remaining notes are on the crystal's structure and ground state.", "r²SCAN puts the magnetic metals Cr, Fe and Co too low in energy beside many of their compounds, so one that has been made can seem unstable, most of all where that element is among its competing phases.", "r²SCAN can give a metal moments that are too large, or that the real one lacks, and can choose the wrong order."], "structure": {"cell": {"a": 8.401, "b": 3.814, "c": 7.63, "beta": 117.05}, "sites": [["Fe", "2a", 0, 0, 0], ["Rh", "4i", 0.2488, 0, 0.8756], ["Rh", "4i", 0.2506, 0, 0.3739], ["Rh", "4i", 0.4988, 0, 0.7547], ["Ga", "2c", 0, 0, 0.5]], "relaxed_in": "r²SCAN", "starting_structure": "a calculated one from the Alexandria database"}, "values": {"is_altermagnet": false, "largest_spin_moment_within_a_sphere_μB": 3.36}, "ground_state": {"method": "r²SCAN", "program": "dft", "energy_above_hull_meV_per_atom": 55, "magnetic_order": "antiferromagnetic"}, "notes_on_the_results": {"notes": ["In the calculated order, spins are parallel out to 4.61 Å, and opposed in half of the Fe–Fe pairs at 7.10 Å and in half at 7.63 Å. The real crystal's pattern can be another.", "It isn't an altermagnet, since a translation takes one spin's atoms to the other's, which makes the two spins' bands the same at every k-point. None of the orders that were searched is one."]}}